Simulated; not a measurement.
{"series": "Core levels after adsorption of MoOCl4 on amorphous SiO₂", "what_changes": "how the surface is ended", "about": "These values are gathered from the members' own records, and the series may have further members that aren't given here. A pair of members is compared in the methods that have both. The methods disagree on it if two put it in opposite orders, each by more than any stated margin, and it's otherwise too close to tell if one is within that margin. Signs are counted likewise. A percentage is null where the mean size is within the margin. Agreement between methods doesn't show that they're right.", "quantities": [{"quantity": "Cl 2p3/2 binding energy from the clean face's vacuum level, in eV", "methods_and_checks": ["Plane-wave PAW DFT in VASP 6.6.1, as the difference of total energies with and without a core hole, corrected on a surface for the hole's periodic images. Each functional takes the same structure, which r²SCAN+rVV10 in our DFT code relaxed, mostly from a learned potential's proposal. Each element's binding energies are tied to one measured line, so the functionals' agreement on their size shows little, and it's their changes between members that test them. The runs have a frozen core, and on our test molecules r²SCAN's 2p shifts of Al, Si, P and S were on average 6 to 7% larger than all-electron PySCF's, by up to 0.6 eV, and some metals' were off by as large a share or more. A small shift whose initial- and final-state parts nearly cancel can be off by a larger one. A member with unlike atoms of an element gives the sort that its note names. Unless the quantity names an element, that atom can be of another element from one member to the next, as the one that binds comes first. Outside metals each face has its own zero, its vacuum level, so a change of binding energy between faces includes that of their potentials, and spectra wouldn't show it as it stands. Members can differ in their site and coverage, and their own records have the known errors."], "members": [{"member": "amorphous SiO₂ with 4.1 OH per nm²", "note": "2p3/2 of Cl in MoOCl4, bonded to Mo; its sort is unchecked against measurements", "r²SCAN": 204.78, "HSE06": 204.82, "PBEsol": 204.76}, {"member": "dried amorphous SiO₂, with strained, exposed Si and 1.4 free OH per nm²", "note": "2p3/2 of Cl in MoOCl4, bonded to Mo, and to Si of the surface; its sort is unchecked against measurements", "r²SCAN": 206.26, "HSE06": 206.34, "PBEsol": 206.21}], "agreement": {"margin": 0.1, "all methods": {"on_each_member's_sign": {"agree": 2, "disagree": 0}, "on_each_pair's_order": {"agree": 1, "disagree": 0}}, "HSE06 against r²SCAN": {"on_each_member's_sign": {"agree": 2, "disagree": 0}, "on_each_pair's_order": {"agree": 1, "disagree": 0}, "mean_difference": 0.06, "mean_absolute_difference_as_percent_of_the_mean_size": 0.0, "mean_absolute_difference_in_changes_between_members_as_percent_of_their_mean_size": 2.7}, "PBEsol against r²SCAN": {"on_each_member's_sign": {"agree": 2, "disagree": 0}, "on_each_pair's_order": {"agree": 1, "disagree": 0}, "mean_difference": -0.035, "mean_absolute_difference_as_percent_of_the_mean_size": 0.0, "mean_absolute_difference_in_changes_between_members_as_percent_of_their_mean_size": 2.0}}}, {"quantity": "shift from free MoOCl4's Cl bonded to Mo, in eV", "methods_and_checks": ["Plane-wave PAW DFT in VASP 6.6.1, as the difference of total energies with and without a core hole, corrected on a surface for the hole's periodic images. Each functional takes the same structure, which r²SCAN+rVV10 in our DFT code relaxed, mostly from a learned potential's proposal. Each element's binding energies are tied to one measured line, so the functionals' agreement on their size shows little, and it's their changes between members that test them. The runs have a frozen core, and on our test molecules r²SCAN's 2p shifts of Al, Si, P and S were on average 6 to 7% larger than all-electron PySCF's, by up to 0.6 eV, and some metals' were off by as large a share or more. A small shift whose initial- and final-state parts nearly cancel can be off by a larger one. A member with unlike atoms of an element gives the sort that its note names. Unless the quantity names an element, that atom can be of another element from one member to the next, as the one that binds comes first. Outside metals each face has its own zero, its vacuum level, so a change of binding energy between faces includes that of their potentials, and spectra wouldn't show it as it stands. Members can differ in their site and coverage, and their own records have the known errors."], "members": [{"member": "amorphous SiO₂ with 4.1 OH per nm²", "note": "2p3/2 of Cl in MoOCl4, bonded to Mo; counted from free MoOCl4's Cl bonded to Mo; its sort is unchecked against measurements", "r²SCAN": -1.01, "HSE06": -1.02, "PBEsol": -1.05}, {"member": "dried amorphous SiO₂, with strained, exposed Si and 1.4 free OH per nm²", "note": "2p3/2 of Cl in MoOCl4, bonded to Mo, and to Si of the surface; counted from free MoOCl4's Cl bonded to Mo; its sort is unchecked against measurements", "r²SCAN": 0.47, "HSE06": 0.5, "PBEsol": 0.4}], "agreement": {"margin": 0.1, "all methods": {"on_each_member's_sign": {"agree": 2, "disagree": 0}, "on_each_pair's_order": {"agree": 1, "disagree": 0}}, "HSE06 against r²SCAN": {"on_each_member's_sign": {"agree": 2, "disagree": 0}, "on_each_pair's_order": {"agree": 1, "disagree": 0}, "mean_difference": 0.01, "mean_absolute_difference_as_percent_of_the_mean_size": 2.7, "mean_absolute_difference_in_changes_between_members_as_percent_of_their_mean_size": 2.7}, "PBEsol against r²SCAN": {"on_each_member's_sign": {"agree": 2, "disagree": 0}, "on_each_pair's_order": {"agree": 1, "disagree": 0}, "mean_difference": -0.055, "mean_absolute_difference_as_percent_of_the_mean_size": 7.4, "mean_absolute_difference_in_changes_between_members_as_percent_of_their_mean_size": 2.0}}}, {"quantity": "O 1s binding energy from the clean face's vacuum level, in eV", "methods_and_checks": ["Plane-wave PAW DFT in VASP 6.6.1, as the difference of total energies with and without a core hole, corrected on a surface for the hole's periodic images. Each functional takes the same structure, which r²SCAN+rVV10 in our DFT code relaxed, mostly from a learned potential's proposal. Each element's binding energies are tied to one measured line, so the functionals' agreement on their size shows little, and it's their changes between members that test them. The runs have a frozen core, and on our test molecules r²SCAN's 2p shifts of Al, Si, P and S were on average 6 to 7% larger than all-electron PySCF's, by up to 0.6 eV, and some metals' were off by as large a share or more. A small shift whose initial- and final-state parts nearly cancel can be off by a larger one. A member with unlike atoms of an element gives the sort that its note names. Unless the quantity names an element, that atom can be of another element from one member to the next, as the one that binds comes first. Outside metals each face has its own zero, its vacuum level, so a change of binding energy between faces includes that of their potentials, and spectra wouldn't show it as it stands. Members can differ in their site and coverage, and their own records have the known errors."], "members": [{"member": "amorphous SiO₂ with 4.1 OH per nm²", "note": "1s of O in MoOCl4, bonded to Mo; its sort is unchecked against measurements", "r²SCAN": 537.98, "HSE06": 538.14, "PBEsol": 537.92}, {"member": "dried amorphous SiO₂, with strained, exposed Si and 1.4 free OH per nm²", "note": "1s of O in MoOCl4, bonded to Mo; its own record has a doubt; its sort is unchecked against measurements. Its energy was slow to settle, probably as electrons drifted into a level that the hole pulls down, so every functional's value may include some or all of that transfer. Its values, but for PBEsol's, are from a second start, which stops sooner, with less transfer of electrons, and where a transfer is real the first may be the better.", "r²SCAN": 538.55, "HSE06": 538.78, "PBEsol": 538.47}], "agreement": {"margin": 0.1, "all methods": {"on_each_member's_sign": {"agree": 2, "disagree": 0}, "on_each_pair's_order": {"agree": 1, "disagree": 0}}, "HSE06 against r²SCAN": {"on_each_member's_sign": {"agree": 2, "disagree": 0}, "on_each_pair's_order": {"agree": 1, "disagree": 0}, "mean_difference": 0.195, "mean_absolute_difference_as_percent_of_the_mean_size": 0.0, "mean_absolute_difference_in_changes_between_members_as_percent_of_their_mean_size": 12.3}, "PBEsol against r²SCAN": {"on_each_member's_sign": {"agree": 2, "disagree": 0}, "on_each_pair's_order": {"agree": 1, "disagree": 0}, "mean_difference": -0.07, "mean_absolute_difference_as_percent_of_the_mean_size": 0.0, "mean_absolute_difference_in_changes_between_members_as_percent_of_their_mean_size": 3.5}}}, {"quantity": "shift from free MoOCl4's O bonded to Mo, in eV", "methods_and_checks": ["Plane-wave PAW DFT in VASP 6.6.1, as the difference of total energies with and without a core hole, corrected on a surface for the hole's periodic images. Each functional takes the same structure, which r²SCAN+rVV10 in our DFT code relaxed, mostly from a learned potential's proposal. Each element's binding energies are tied to one measured line, so the functionals' agreement on their size shows little, and it's their changes between members that test them. The runs have a frozen core, and on our test molecules r²SCAN's 2p shifts of Al, Si, P and S were on average 6 to 7% larger than all-electron PySCF's, by up to 0.6 eV, and some metals' were off by as large a share or more. A small shift whose initial- and final-state parts nearly cancel can be off by a larger one. A member with unlike atoms of an element gives the sort that its note names. Unless the quantity names an element, that atom can be of another element from one member to the next, as the one that binds comes first. Outside metals each face has its own zero, its vacuum level, so a change of binding energy between faces includes that of their potentials, and spectra wouldn't show it as it stands. Members can differ in their site and coverage, and their own records have the known errors."], "members": [{"member": "amorphous SiO₂ with 4.1 OH per nm²", "note": "1s of O in MoOCl4, bonded to Mo; counted from free MoOCl4's O bonded to Mo; its sort is unchecked against measurements", "r²SCAN": -1.14, "HSE06": -1.09, "PBEsol": -1.19}, {"member": "dried amorphous SiO₂, with strained, exposed Si and 1.4 free OH per nm²", "note": "1s of O in MoOCl4, bonded to Mo; counted from free MoOCl4's O bonded to Mo; its own record has a doubt; its sort is unchecked against measurements. Its energy was slow to settle, probably as electrons drifted into a level that the hole pulls down, so every functional's value may include some or all of that transfer. Its values, but for PBEsol's, are from a second start, which stops sooner, with less transfer of electrons, and where a transfer is real the first may be the better.", "r²SCAN": -0.57, "HSE06": -0.44, "PBEsol": -0.65}], "agreement": {"margin": 0.1, "all methods": {"on_each_member's_sign": {"agree": 2, "disagree": 0}, "on_each_pair's_order": {"agree": 1, "disagree": 0}}, "HSE06 against r²SCAN": {"on_each_member's_sign": {"agree": 2, "disagree": 0}, "on_each_pair's_order": {"agree": 1, "disagree": 0}, "mean_difference": 0.09, "mean_absolute_difference_as_percent_of_the_mean_size": 10.5, "mean_absolute_difference_in_changes_between_members_as_percent_of_their_mean_size": 14.0}, "PBEsol against r²SCAN": {"on_each_member's_sign": {"agree": 2, "disagree": 0}, "on_each_pair's_order": {"agree": 1, "disagree": 0}, "mean_difference": -0.065, "mean_absolute_difference_as_percent_of_the_mean_size": 7.6, "mean_absolute_difference_in_changes_between_members_as_percent_of_their_mean_size": 5.3}}}, {"quantity": "shift from the substrate's own line, of a surface atom that the species has changed, in eV", "methods_and_checks": ["Plane-wave PAW DFT in VASP 6.6.1, as the difference of total energies with and without a core hole, corrected on a surface for the hole's periodic images. Each functional takes the same structure, which r²SCAN+rVV10 in our DFT code relaxed, mostly from a learned potential's proposal. Each element's binding energies are tied to one measured line, so the functionals' agreement on their size shows little, and it's their changes between members that test them. The runs have a frozen core, and on our test molecules r²SCAN's 2p shifts of Al, Si, P and S were on average 6 to 7% larger than all-electron PySCF's, by up to 0.6 eV, and some metals' were off by as large a share or more. A small shift whose initial- and final-state parts nearly cancel can be off by a larger one. A member with unlike atoms of an element gives the sort that its note names. Unless the quantity names an element, that atom can be of another element from one member to the next, as the one that binds comes first. Outside metals each face has its own zero, its vacuum level, so a change of binding energy between faces includes that of their potentials, and spectra wouldn't show it as it stands. Members can differ in their site and coverage, and their own records have the known errors."], "members": [{"member": "amorphous SiO₂ with 4.1 OH per nm²", "note": "1s of surface O bonded to H and Si, and to Mo of the species; its sort is unchecked against measurements", "r²SCAN": 0.13, "HSE06": 0.19, "PBEsol": 0.11}, {"member": "dried amorphous SiO₂, with strained, exposed Si and 1.4 free OH per nm²", "note": "2p3/2 of surface Si bonded to 4 O, and to Cl of the species; its sort is unchecked against measurements", "r²SCAN": 0.9, "HSE06": 0.97, "PBEsol": 0.82}], "agreement": {"margin": 0.1, "all methods": {"on_each_member's_sign": {"agree": 2, "disagree": 0}, "on_each_pair's_order": {"agree": 1, "disagree": 0}}, "HSE06 against r²SCAN": {"on_each_member's_sign": {"agree": 2, "disagree": 0}, "on_each_pair's_order": {"agree": 1, "disagree": 0}, "mean_difference": 0.065, "mean_absolute_difference_as_percent_of_the_mean_size": 12.6, "mean_absolute_difference_in_changes_between_members_as_percent_of_their_mean_size": 1.3}, "PBEsol against r²SCAN": {"on_each_member's_sign": {"agree": 2, "disagree": 0}, "on_each_pair's_order": {"agree": 1, "disagree": 0}, "mean_difference": -0.05, "mean_absolute_difference_as_percent_of_the_mean_size": 9.7, "mean_absolute_difference_in_changes_between_members_as_percent_of_their_mean_size": 7.8}}}]}